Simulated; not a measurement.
{"title": "A matched pair for the selective deposition of Ru: Ru(C₆H₆)(chd), with no inhibitor, on W(110) and on SiO₂", "precursor": "Ru(C₆H₆)(chd) [(benzene)(1,3-cyclohexadiene)ruthenium]", "co-reactant": "H₂ [hydrogen]", "series": ["Selective deposition: Ru(C₆H₆)(chd) [(benzene)(1,3-cyclohexadiene)ruthenium], with no inhibitor, on two surfaces. The first is each member in turn, and the second is amorphous SiO₂ with 4.1 OH per nm²", "Selective deposition: each precursor, with no inhibitor, on two surfaces. The first is bare W(110), and the second is amorphous SiO₂ with 4.1 OH per nm²"], "method": "Plane-wave PAW DFT, on periodic slabs. Learned potentials quenched any glass and proposed the poses and paths, and r²SCAN+rVV10 refined the lowest, so it gives the structures, bond lengths and charges. The other functionals' energies are single points on those structures, with hybrids only where the slab has a gap. A lower pose or path may exist, and only a few sorts of first reaction were searched.", "known_errors": "Such calculations failed our test of whether they predict a measured selectivity. A kinetic rule, which we fixed beforehand, turned their energies into a call of growth on one surface, on the other, or with no selectivity. It was right for 22 of 50 published cases (44%), where always saying “no selectivity” is right for 25. Of the 25 selective cases it got 6 and had 3 backwards, and it called 9 of the other 25 selective. Where all the functionals agreed it was right for 19 of 38. On 24 further cases it got 11, as does that same guess. This tests the slabs, the energies and that rule together, and says nothing of any one energy's accuracy. The simpler comparisons of rates that are given here weren't tested themselves, and neither they nor the methods' agreement should be read as a forecast of whether or where a film grows. Each surface is one small, ideal patch, which is taken to stay as it is. A rate is that of the most reactive site that was found, however scarce, so a face with few such sites can seem as reactive as one with many. Steps, grain boundaries, dirt, later reactions, the precursor's decomposition in the gas and the growth of nuclei are left out, so a ratio of first steps' rates isn't a film's selectivity. This method's transition states missed our check against measurements: r²SCAN+rVV10 put 18 of 19, mostly of small molecules on silicon and metals, lower against the gas than experiments do, and was off by 0.38 eV on average (76% of their mean size, or 3.7 decades in a rate at 250 °C), and rev-vdW-DF2 by 0.30 eV (59%). A second check judged r²SCAN+rVV10's mean errors by pass marks that we fixed beforehand. Its measurements are mostly of small molecules, and its desorptions mostly of weakly bound ones, near 200 K. The 55 free-energy barriers to desorption from metals were 22% off, mostly too high, which passes, but is no better than guessing one value for all (rev-vdW-DF2 was 30% off, mostly too low, and misses). Without Au and Ag r²SCAN+rVV10's error is 32%, which would miss. The 31 on bare oxides and graphite were 18% off, which passes (rev-vdW-DF2 was 29% off, and misses). The 20 prefactors of desorption were 1.5 decades off, mostly too high, which only just passes, but is no better than guessing one value for all. The 16 free-energy barriers to a first reaction on metals were 26% off, mostly too low, which misses (rev-vdW-DF2 was 26% off, mostly too low, and misses). The 14 free-energy barriers to a layer's decomposition on metals were 51% off, mostly too high, which misses, and is no better than guessing one value for all (rev-vdW-DF2 was 50% off, and misses). The worst was four times too high, in a perfect layer that left its fragments no free site, and 3 more layers gave no value. The 10 chances that a precursor reacts at a collision were 4.2 decades off, too high in 8, which misses, and is no better than guessing one value for all (rev-vdW-DF2 was 4.0 decades off, too high in 8, and misses). About half of those references are our estimates from the dose that saturates a face, whereas the calculation is for its best site. The 12 chances that H₂ or CH₄ reacts at a collision with a metal were 1.6 decades off, too high in 12, which passes (rev-vdW-DF2 was 1.0 decades off, too high in 10, and passes). The 43 full layers' densities were 27% off, which misses. On metals the outcome was right for 42 of 43 molecules that react on heating, and 18 of 27 that leave whole, which misses. Another 5 of its slowest cases hadn't ended. No rate was checked for a precursor of Mo, Ru or Hf, on a native oxide, or for any precursor on a layer. The SiO₂ slab isn't in its lowest form. The values here count from the slab as it was prepared, unless they say otherwise.", "definitions": "Energies are electronic ones, in eV, with no zero-point term. A binding energy, a top and a reaction energy count from the surface and the molecule apart, and are negative where they lie lower. A reaction's top is its highest saddle, or what stands in for one, and its products may lie higher still. Its barrier is that top above the whole molecule's bound state, as it's given. No barrier was searched between that state and the gas or a path's start, so the desorption barrier is taken as the binding's size. A reaction's values are those of the site where its path was followed, and its product may lie lower at another. A table of the fastest reaction's rates takes each method's own fastest at each temperature. A star marks what is bound to the surface, and ·H a molecule or ligand that has taken up a hydrogen.", "rates": {"about": "Rates are by transition-state theory, from each named method's energies on r²SCAN+rVV10's structures, with a value for each temperature. The spread is the range of the methods' logarithms. rev-vdW-DF2 and optB88-vdW are close kin, so their agreement shows little. Gases are ideal, with their translation, rigid rotation, symmetry number and spin. Calculated vibrations are r²SCAN+rVV10's harmonic ones, of the whole molecule and of the surface's light atoms that it engages. A small imaginary one counts as real, and any under 50 cm⁻¹ is raised to that. Estimated vibrations come from a rule of ours, which turns a gas's rigid motions into soft vibrations and is fitted to calculated ones, so their prefactors are only typical ones. On 919 calculated states, most of them outside that fit, it misses the free energy's thermal part by 12% on average (about 13-fold in a rate at 280 °C), and by far more with bulky ligands, so it's shifted to match a like calculated state where there is one. Where H₂ meets a precursor's fragment, the estimate for a top or an added product is instead the median of the like calculated ones, which misses those by 7% on average. Every site is taken to cover 0.2 nm², to match the calculated one, to ignore its neighbours and to trap each molecule that strikes it while it's empty. Desorption follows from that by detailed balance. “At once” marks a constant over kT/h, about 10¹³ s⁻¹, where this theory fails and no spread is given. A reaction's rate is how fast an unreacted site is converted for good, if that were its only reaction. A product can fall back until its by-product leaves, or until a further step uses it up, which is assumed to take a second. Only the time that a site spends unreacted is counted, so a rate can exceed that step's. An H atom that splits off an arriving molecule on a metal is assumed not to return. The rate includes the wait for a molecule, so it can't exceed the collisions, and methods that all reach that limit may still differ on the barrier. Tunnelling, other conformers and a weakly bound molecule's free gliding are left out, so the spread isn't the whole error. These are single steps on an ideal face, and not rates of growth.", "celsius": [150, 250, 350], "pressures_Pa": {"precursor": 10, "co-reactant": 100}}, "surfaces": {"W(110)": {"is": "bare W(110)", "work_function_eV": {"r²SCAN+rVV10": 4.99}}, "SiO₂": {"is": "amorphous SiO₂ with 4.1 OH per nm²", "note": "This is one patch of 1.5 nm² of one glass, whose sites differ from each other and from other patches'. It has strained small rings, and hollows about 5 Å deep.", "slab's_band_edges_from_the_vacuum_eV": {"r²SCAN+rVV10": {"highest_filled": -8.15, "lowest_empty": -1.93}, "HSE06-D3(BJ)": {"highest_filled": -9.09, "lowest_empty": -1.75}}}}, "precursor_on_the_clean_surfaces": {"W(110)": {"doubts": ["Some of these results are doubtful; see the notes after them."], "whole_molecule": {"held_by": "3 bonds between its Ru and the face's W and 14 bonds between its C and the face's W", "shortest_distances_Å": {"its Ru to the face's W": 2.36, "its C to the face's W": 2.16}, "its_most_stretched_bond": "Ru–C, by 125%", "bader_charge_of_the_bound_molecule_e": -2.72, "binding_energy_eV": {"r²SCAN+rVV10": -5.32, "rev-vdW-DF2": -4.58, "optB88-vdW": -4.21, "spread": "1.11 eV (21%)"}, "vibrations": "calculated"}, "fastest_reaction_by_r²SCAN+rVV10_at_250_C": {"equation": "Ru(C₆H₆)(chd) → C₁₂H₁₃Ru* + H*, by C–H scission", "doubts": ["Some of these results are doubtful; see the notes after them."], "sort": "scission of one of its C–H bonds", "lengths_at_its_top_Å": {"C–H, parting": 1.51}, "bader_charge_of_the_gas's_atoms_at_its_end_e": -3.03, "reaction_energy_eV": {"r²SCAN+rVV10": -5.88, "rev-vdW-DF2": -5.14, "optB88-vdW": -4.71, "spread": "1.17 eV (20%)"}, "vibrations": "calculated", "log10_prefactor_per_second_at_250_C": 13.0, "notes_on_the_results": {"doubts": ["Its reaction energy is that of a lower form of the product, to which no way was calculated."]}}, "notes_on_the_results": {"doubts": ["The bound molecule comes within 2.7 Å of its periodic image, so its energy includes that contact.", "The bound molecule has a bond far longer than in the gas (Ru–C, by 125%), so it's only loosely called whole. Its binding, and the barriers that count from it, are those of a molecule that has already opened or partly come apart."]}}, "SiO₂": {"cell": "1.45 nm², 101 atoms before the gas, 1×1 k-points and 540 eV", "whole_molecule": {"held_by": "no bond or hydrogen bond, going by distances", "shortest_distances_Å": {"its C to the face's H": 2.11}, "bader_charge_of_the_bound_molecule_e": 0.08, "binding_energy_eV": {"r²SCAN+rVV10": -1.08, "rev-vdW-DF2": -0.96, "optB88-vdW": -1.28, "HSE06-D3(BJ)": -1.19, "ωB97M-V": -1.16, "spread": "0.32 eV (30%)"}, "vibrations": "calculated", "desorption": {"log10_prefactor_per_second_at_250_C": 17.9, "log10_rate_constant_per_second": {"r²SCAN+rVV10": [6.6, 8.8, 10.2], "rev-vdW-DF2": [8.0, 9.9, 11.2], "optB88-vdW": [4.2, 6.8, 8.6], "HSE06-D3(BJ)": [5.3, 7.7, 9.3], "ωB97M-V": [5.6, 8.0, 9.6], "spread": [3.8, 3.1, 2.6]}}}, "fastest_reaction_by_r²SCAN+rVV10_at_250_C": {"equation": "O–H* + Ru(C₆H₆)(chd) → O–Ru(C₆H₆)(chd·H)*", "doubts": ["Its top is the highest structure on the lowest way through all that DFT's search calculated, and may be no true saddle.", "Some of these results are doubtful; see the notes after them."], "sort": "addition of the face's O–H to its chd ligand and its Ru", "lengths_at_its_top_Å": {"O–H, parting": 1.34, "H–C, forming": 1.45, "Ru–O, forming": 3.23}, "bader_charge_of_the_gas's_atoms_at_its_end_e": 0.79, "reaction_energy_eV": {"r²SCAN+rVV10": -1.37, "rev-vdW-DF2": -1.22, "optB88-vdW": -1.64, "HSE06-D3(BJ)": -1.33, "ωB97M-V": -1.46, "spread": "0.42 eV (31%)"}, "vibrations": "calculated", "log10_prefactor_per_second_at_250_C": 12.4, "notes_on_the_results": {"doubts": ["An approximate top stands in for its transition state, so its rate is rough. By r²SCAN+rVV10 at 250 °C its product mostly falls back, so its rate rests on the assumed further step, and would be higher if that is quicker."]}}, "other_reactions": [{"equation": "O–H* + Ru(C₆H₆)(chd) → O–Ru(chd)(C₆H₆·H)*", "doubts": ["Some of these results are doubtful; see the notes after them."], "r²SCAN+rVV10": {"reaction_energy_eV": -0.51}, "notes_on_the_results": {"doubts": ["At 250 °C its product mostly falls back.", "Another proposed path, which might be lower, came to nothing in DFT.", "A path with a saddle 0.33 eV lower was passed over, for its poorer product or its other stages.", "Its reaction energy is that of a lower form of the product, to which no way was calculated."]}}, {"equation": "Ru(C₆H₆)(chd) → Ru(C₆H₆)* + chd, with further changes of bonds", "doubts": ["Its rate, and any one energy for its whole equation, let the by-product leave as the product takes its settled form, which has more bonds to the face. No barrier to that was searched for, so the rate is an upper limit."], "r²SCAN+rVV10": {"reaction_energy_with_the_by_product_in_the_gas_eV": 1.05}, "notes_on_the_results": {"doubts": ["Bonds other than its own changed too, and the energies include that."]}}]}}, "co_reactant_on_the_clean_surface": {"W(110)": {"doubts": ["Some of these results are doubtful; see the notes after them."], "whole_molecule": {"held_by": "2 bonds between its H and the face's W", "shortest_distances_Å": {"its H to the face's W": 1.87}, "its_most_stretched_bond": "H–H, by 21%", "bader_charge_of_the_bound_molecule_e": -0.18, "binding_energy_eV": {"r²SCAN+rVV10": -0.57, "rev-vdW-DF2": -0.42, "optB88-vdW": -0.35, "spread": "0.22 eV (39%)"}, "vibrations": "calculated", "desorption": {"log10_prefactor_per_second_at_250_C": 14.7, "log10_rate_constant_per_second": {"r²SCAN+rVV10": [8.5, 9.7, 10.5], "rev-vdW-DF2": [10.3, 11.1, 11.7], "optB88-vdW": [11.1, 11.8, 12.3], "spread": [2.6, 2.1, 1.8]}}}, "fastest_reaction_by_r²SCAN+rVV10_at_250_C": {"equation": "H₂ → H* + H*", "sort": "scission of its H–H bond", "lengths_at_its_top_Å": {"H–H, parting": 1.04}, "bader_charge_of_the_gas's_atoms_at_its_end_e": -0.98, "barrier_eV": {"r²SCAN+rVV10": 0.03, "rev-vdW-DF2": 0.04, "optB88-vdW": 0.05, "spread": "0.02 eV"}, "top_eV": {"r²SCAN+rVV10": -0.55, "rev-vdW-DF2": -0.38, "optB88-vdW": -0.3, "spread": "0.25 eV (45%)"}, "reaction_energy_eV": {"r²SCAN+rVV10": -1.77, "rev-vdW-DF2": -1.44, "optB88-vdW": -1.34, "spread": "0.43 eV (24%)"}, "vibrations": "calculated"}, "log10_rate_of_the_fastest_reaction_per_site_per_second": {"r²SCAN+rVV10": [6.3, 6.2, 6.2], "rev-vdW-DF2": [6.3, 6.2, 6.1], "optB88-vdW": [6.2, 6.2, 6.1], "spread": [0.1, 0.0, 0.1]}, "notes_on_the_results": {"doubts": ["The bound molecule has a bond far longer than in the gas (H–H, by 21%), so it's only loosely called whole."]}}}, "comparison": {"about": "These are calculated steps on ideal slabs, and no forecast of whether or where a film grows, even where the methods agree. A rule that we built on such steps called 22 of 50 published cases of selective deposition rightly (44%), where always saying “no selectivity” gets 25. What follows comes from the same states as the rates above. The precursor's uptake is how often an empty site gains it for at least a second. Where the bound molecule stays that long, every collision is assumed to count, less any that a calculated saddle before that state turns back. Otherwise it's the collisions times the chance of its likeliest reaction that leaves its central atom there. It has a range where a product can fall back or carry that atom off, or where the whole molecule, if it ignored its neighbours, would fill most sites but leaves within a second, as the further step that uses that state up takes a second or no time. Where r²SCAN+rVV10 has a by-product leave within that second, its calculated exit is the further step, and gives no range.", "log10_of_the_precursor's_uptake_on_W(110)_over_that_on_SiO₂": {"r²SCAN+rVV10": ["0.0 to 4.2", "0.0 to 7.1", "0.1 to 9.0"], "rev-vdW-DF2": ["0.0 to 6.0", "0.0 to 8.6", "0.3 to 10.3"], "optB88-vdW": ["0.0 to 1.1", "0.0 to 4.5", "0.0 to 6.9"], "spread": [4.9, 4.1, 3.4]}, "at_250_C": "By r²SCAN+rVV10, on W(110) the precursor binds by 5.3 eV and stays, and is assumed to be taken up at every collision, which is an upper limit, as any barrier on its way in is left out. On W(110) its bound state already has a bond far longer than in the gas, and so is partly reacted. On SiO₂ the precursor is taken up by reacting (O–H* + Ru(C₆H₆)(chd) → O–Ru(C₆H₆)(chd·H)*), at very roughly 10^-3 s⁻¹, or at very roughly 10^4 s⁻¹ if that product, which can fall back, is used up at once. On SiO₂ the top is approximate, so the rate is rough. On SiO₂ that reaction may have an easier way than the one that is given, so the rate may be too low. Its calculated uptake is left undecided between the two by all 3 methods."}, "run_times": {"about": "Measured hours of all the calculations that this pair draws on, most of which other records share. A card is a GPU.", "programs": ["dft", "dft", "PET-MAD-S 1.6.0", "dft-python", "simple-dftd3 1.7"], "r²SCAN+rVV10": {"core_hours": 954.58, "card_hours": 0.15}, "rev-vdW-DF2": {"core_hours": 28.15}, "optB88-vdW": {"core_hours": 32.72}, "HSE06-D3(BJ)": {"core_hours": 22.27, "card_hours": 0.12}, "ωB97M-V": {"core_hours": 101.59, "card_hours": 0.22}, "searches, and other runs": {"core_hours": 370.24, "card_hours": 0.29}}}